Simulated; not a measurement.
{"property": "energy of a planar fault", "host": "BN", "host_structure": "zinc-blende", "fault": "antiphase boundary on (1 1 0)", "condition": "+2% of biaxial strain", "series": ["The antiphase boundary on (1 1 0) in zinc-blende BN, by biaxial strain"], "definition": "The energy is the excess over the perfect crystal, for each unit of the fault's area. The two elements change places across the boundary, so that as built like atoms bond, as many of each. As it relaxed, its two sides moved 0.2 Å sideways from the ideal structure's. The strain lies in the fault's plane, and the crystal is free along the normal.", "method": "r²SCAN, with plane waves and PAW, in a periodic cell of 92 atoms with no vacuum, and two boundaries in its 59 Å. Its structure was searched for in the unstrained neutral crystal. The learned potential PET-MAD relaxed 4 shaken starts, and 4 in cells doubled in the plane. r²SCAN relaxed the ideal structure, the potential's lowest and a shake of the best, with the atoms and the cell's third vector free. No atom was added or removed. The best was then shaken and relaxed again with the biaxial strain, so a quite different form that this favours would be missed. The plane waves faded out smoothly about a cutoff of 510 eV, with Gaussian smearing of 0.01 eV, and energies are taken to zero width. It was relaxed on 10×7×1 k-points, and its energy is on 18×13×1. The DFT code's search for lower electronic states ran on each final structure, and included magnetic ones. HSE06, PBEsol and LDA repeated it as single points on r²SCAN's structures, at 480, 480 and 480 eV. The structures were scaled by 0.999 for PBEsol and 0.992 for LDA, which brings the pure host to that functional's own volume. HSE06 took the coarser mesh, and its energies add r²SCAN's change from that to the finer one. TASK gave band edges alone. There is no spin–orbit coupling, and no vibration or temperature. Neighbours are listed out to 1.91 Å, or to 1.22 times the nearest one's distance if that is more.", "known_errors": "Boundaries of this sort haven't been checked against measurements. Cells half as long again moved 14 faults' energies by 1.2 mJ/m² (0.5%) on average, and at most by 9 (2.5%). A search with about three times the starts changed none of 19 boundaries drawn at random. The effect of strain or of carriers hasn't been checked against measurements.", "fault_energy_mJ_per_m2": {"r2SCAN": 5814, "HSE06": 5769, "PBEsol": 5493, "LDA": 5656}, "agreement": "The methods agree on the sign. They span 321, or 6% of their mean size.", "band_edges": {"about": "These are one-electron levels of the repeated cell, with no exciton. Each shift is from the perfect crystal's edge, aligned by the atoms' potentials midway between faults, and a narrowing over the gap means that the bands overlap. r²SCAN looked for the edges at the crystal's valleys and along lines of the plane's zone, and the other functionals took its best k-points, which are in the cell's first two reciprocal vectors. A share is a level's within 4 Å of a fault's middle, where 26% of the atoms lie. A level that the fault binds weakly or repels depends on the faults' spacing. A shift away from the gap comes from the repetition, and a lone fault has none. Against 12 measured falls of an exciton's energy at stacking faults, HSE06's narrowing had a median error of 23% (0.03 eV). It was within 15% for six of seven faults in 4H-SiC and 78% too large for the (4,1) fault, and 31 to 52% too small in GaN, ZnO and GaAs. Other boundaries' levels weren't checked. Cells half as long again moved five narrowings by 0.02 eV (14%) on average, and more than doubled 3C-SiC's, which is polar.", "HSE06": {"perfect_gap_eV": 5.604, "narrowing_eV": 1.23, "last_filled_level": {"shift_eV": 1.174, "share_near_a_fault": 0.92, "k_in_the_plane": [0.0, 0.0]}, "first_empty_level": {"shift_eV": -0.056, "share_near_a_fault": 0.41, "k_in_the_plane": [0.5, 0.0]}}, "r2SCAN": {"perfect_gap_eV": 4.8, "narrowing_eV": 1.249, "last_filled_level": {"shift_eV": 1.186, "share_near_a_fault": 0.92, "k_in_the_plane": [0.0, 0.0]}, "first_empty_level": {"shift_eV": -0.063, "share_near_a_fault": 0.42, "k_in_the_plane": [0.5, 0.0]}}, "TASK": {"perfect_gap_eV": 5.248, "narrowing_eV": 1.445, "last_filled_level": {"shift_eV": 1.362, "share_near_a_fault": 0.92, "k_in_the_plane": [0.0, 0.0]}, "first_empty_level": {"shift_eV": -0.083, "share_near_a_fault": 0.46, "k_in_the_plane": [0.5, 0.0]}}, "agreement_on_the_narrowing": "The methods agree on the sign. They span 0.215, or 16% of their mean size."}, "at_the_fault_r2SCAN": {"energy_for_each_cell_of_the_plane_meV": 3478.4, "area_of_that_cell_ang2": 9.59, "on_the_coarser_mesh_mJ_per_m2": 5814, "expansion_along_the_normal_ang": 0.071, "nearest_inequivalent_atoms": [{"element": "N", "height_ang": -4.49, "neighbours_ang": "2 B at 1.567, 2 B at 1.594", "bader_charge_e": -2.25}, {"element": "B", "height_ang": -4.48, "neighbours_ang": "1 N at 1.570, 1 N at 1.578, 2 N at 1.594", "bader_charge_e": 2.25}, {"element": "B", "height_ang": -3.22, "neighbours_ang": "1 N at 1.553, 1 N at 1.568, 2 N at 1.594", "bader_charge_e": 2.25}, {"element": "N", "height_ang": -3.2, "neighbours_ang": "2 B at 1.578, 2 B at 1.594", "bader_charge_e": -2.24}, {"element": "N", "height_ang": -1.97, "neighbours_ang": "1 B at 1.553, 1 B at 1.559, 2 B at 1.587", "bader_charge_e": -2.25}, {"element": "B", "height_ang": -1.93, "neighbours_ang": "1 N at 1.577, 3 N at 1.588", "bader_charge_e": 2.25}, {"element": "B", "height_ang": -0.67, "neighbours_ang": "1 N at 1.559, 2 N at 1.611, 1 B at 1.693", "bader_charge_e": 1.51}, {"element": "N", "height_ang": -0.67, "neighbours_ang": "1 N at 1.531, 1 B at 1.590, 2 B at 1.611", "bader_charge_e": -1.52}]}, "perfect_crystal_r2SCAN": {"space_group": "F-43m (216)", "unstrained_cell_to_which_the_indices_refer": {"a_ang": 3.61, "b_ang": 3.61, "c_ang": 3.61, "alpha": 90.0, "beta": 90.0, "gamma": 90.0}, "bulk_modulus_at_fixed_shape_and_sites_GPa": 391, "unstrained_gap_eV": 5.0, "stress_xx_yy_zz_GPa_tension_positive": [20.5, 18.1, 0.0], "atoms": [{"element": "B", "neighbours_ang": "2 N at 1.569, 2 N at 1.595", "bader_charge_e": 2.25}, {"element": "N", "neighbours_ang": "2 B at 1.569, 2 B at 1.595", "bader_charge_e": -2.25}]}, "structure_r2SCAN": {"space_group": "Pmma (51)", "cell_ang": [[2.603, 0.0, 0.0], [0.0, 3.682, 0.0], [0.0, 0.0, 58.618]], "atoms_ang": ["B 1.302 1.953 0.566", "N 0.000 2.874 0.566", "B 0.000 0.112 1.837", "N 1.302 1.033 1.837", "B 1.302 1.953 3.108", "N 0.000 2.874 3.108", "B 0.000 0.112 4.379", "N 1.302 1.033 4.379", "B 1.302 1.953 5.650", "N 0.000 2.874 5.651", "B 0.000 0.112 6.922", "N 1.302 1.033 6.921", "B 1.302 1.952 8.192", "N 0.000 2.874 8.195", "B 0.000 0.113 9.467", "N 1.302 1.034 9.460", "B 1.302 1.952 10.731", "N 0.000 2.872 10.746", "B 0.000 0.126 12.014", "N 1.302 1.034 11.983", "B 1.302 1.899 13.280", "N 0.000 2.847 13.281", "N 0.000 -0.087 14.617", "B 1.302 0.862 14.618", "N 1.302 1.727 15.915", "B 0.000 2.634 15.884", "N 0.000 -0.111 17.152", "B 1.302 0.809 17.167", "N 1.302 1.727 18.438", "B 0.000 2.647 18.431", "N 0.000 -0.114 19.703", "B 1.302 0.808 19.706", "N 1.302 1.727 20.977", "B 0.000 2.648 20.975", "N 0.000 -0.114 22.247", "B 1.302 0.808 22.248", "N 1.302 1.727 23.519", "B 0.000 2.649 23.518", "N 0.000 -0.114 24.790", "B 1.302 0.808 24.790", "N 1.302 1.727 26.061", "B 0.000 2.649 26.061", "N 0.000 -0.114 27.332", "B 1.302 0.808 27.332", "N 1.302 1.727 28.603", "B 0.000 2.649 28.603", "N 0.000 -0.114 29.875", "B 1.302 0.808 29.875", "N 1.302 1.727 31.146", "B 0.000 2.649 31.146", "N 0.000 -0.114 32.417", "B 1.302 0.808 32.417", "N 1.302 1.727 33.688", "B 0.000 2.649 33.688", "N 0.000 -0.114 34.960", "B 1.302 0.808 34.959", "N 1.302 1.727 36.230", "B 0.000 2.648 36.231", "N 0.000 -0.114 37.504", "B 1.302 0.808 37.501", "N 1.302 1.727 38.769", "B 0.000 2.647 38.776", "N 0.000 -0.111 40.055", "B 1.302 0.809 40.040", "N 1.302 1.727 41.292", "B 0.000 2.634 41.323", "N 0.000 -0.087 42.590", "B 1.302 0.862 42.588", "B 1.302 1.899 43.927", "N 0.000 2.847 43.926", "B 0.000 0.126 45.193", "N 1.302 1.034 45.224", "B 1.302 1.952 46.476", "N 0.000 2.872 46.461", "B 0.000 0.113 47.740", "N 1.302 1.034 47.747", "B 1.302 1.952 49.015", "N 0.000 2.874 49.011", "B 0.000 0.112 50.284", "N 1.302 1.033 50.286", "B 1.302 1.953 51.556", "N 0.000 2.874 51.556", "B 0.000 0.112 52.827", "N 1.302 1.033 52.827", "B 1.302 1.953 54.099", "N 0.000 2.874 54.099", "B 0.000 0.112 55.370", "N 1.302 1.033 55.370", "B 1.302 1.953 56.641", "N 0.000 2.874 56.641", "B 0.000 0.112 57.912", "N 1.302 1.033 57.912"]}, "run_times": ["r²SCAN relaxation of the perfect crystal, in the DFT code (2 atoms): 6 s on 8 vCPUs (AMD EPYC).", "a search of a boundary's structures on the learned potential PET-MAD (92 atoms): 95 s on 16 vCPUs (AMD EPYC).", "r²SCAN relaxation of a fault, with single points of it and of the perfect crystal, in the DFT code (92 atoms): 1,426 s on 16 vCPUs (AMD EPYC).", "r²SCAN relaxation of a fault under its strain or carriers, with single points of it and of the perfect crystal, in the DFT code (92 atoms): 1,711 s on 16 vCPUs (Intel Xeon).", "HSE06 single points on r²SCAN's structures, in the DFT code (92 atoms): 648 s on 32 vCPUs (Intel Xeon).", "PBEsol search for the perfect crystal's volume, in the DFT code (2 atoms): 4 s on 8 vCPUs (AMD EPYC).", "PBEsol single points on r²SCAN's structures, in the DFT code, 2 runs (92 atoms): 42 to 97 s each on 16 vCPUs (AMD EPYC, Intel Xeon).", "LDA search for the perfect crystal's volume, in the DFT code (2 atoms): 3 s on 8 vCPUs (AMD EPYC).", "LDA single points on r²SCAN's structures, in the DFT code, 2 runs (92 atoms): 54 to 124 s each on 16 vCPUs (Intel Xeon).", "TASK single points on r²SCAN's structures, in the DFT code, 2 runs (92 atoms): 88 to 188 s each on 16 vCPUs (AMD EPYC, Intel Xeon)."]}